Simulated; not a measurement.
{"formula": "LaY3O6", "space_group": "Ia-3", "property": "core-level binding energy in X-ray photoemission", "of": {"line": "O 1s"}, "method": {"name": "HSE06 without the valence electrons' spin–orbit coupling, with a core electron taken out of one atom in a supercell of 40 atoms, and the valence electrons relaxed (ΔSCF)", "program": "dft", "known_error": "In our tests without moments, this calculation in HSE06 missed 25 measured lines of B to Ti by 0.45 eV on average, mostly on the low side."}, "notes": ["The hole leaves the supercell charged. The DFT code adds 0.63 eV for its periodic images, with the electrons' permittivity of 3.8 that it gives in r²SCAN.", "Counted from the valence band's top, an energy tells as much of that top as of the atom's charge, and a spectrum that is counted from the Fermi level would lie higher.", "The energies are the calculation's own, with no measured line to set their scale. In the supercell, the DFT code's search for a lower state of the electrons was off. Satellites, vibrations and surfaces are left out.", "The remaining notes are on the crystal's structure and ground state.", "The gap in r²SCAN is typically 20 to 30% too narrow, by our tests."], "values": {"binding_energy_from_the_valence_band_top_eV": 526.02, "counted_from": "the valence band's top"}, "structure": {"cell": {"a": 10.801}, "sites": [["La", "8a", 0, 0, 0], ["Y", "24d", 0.2787, 0, 0.25], ["O", "48e", 0.1046, 0.1466, 0.6312]], "relaxed_in": "r²SCAN", "starting_structure": "an ordered model of a disordered alloy, made by putting other elements into a structure from the Materials Project or the Crystallography Open Database and relaxing it with the learned potential PET-OMat"}, "ground_state": {"method": "r²SCAN", "program": "dft", "energy_above_hull_meV_per_atom": 26, "magnetic_order": "none"}, "notes_on_the_results": {"notes": ["The same calculation in plain r²SCAN gives 527.44 eV. Part of that difference is the core's own, and alike in all of the element's crystals."]}, "run_times": {"this_property": ["HSE06 single point (40 atoms, 2×2×2 k-mesh): 26 s on 16 vCPUs (AMD EPYC).", "r²SCAN DFPT permittivity and Born charges with their ground state (40 atoms, 3×3×3 k-mesh, further k-points of its own for the field's response): 27 s on 16 vCPUs (AMD EPYC).", "pydefect, image-charge correction: 2 s on 4 vCPUs (AMD EPYC).", "HSE06 ΔSCF core-level binding energy from a ground state and a spin-polarised core-hole run (40 atoms, 2×2×2 k-mesh): 17 min on 16 vCPUs (AMD EPYC).", "r²SCAN single point (40 atoms, 2×2×2 k-mesh): 12 s on 4 vCPUs (AMD EPYC).", "r²SCAN ΔSCF core-level binding energy from a ground state and a spin-polarised core-hole run (40 atoms, 2×2×2 k-mesh): 31 s on 16 vCPUs (AMD EPYC).", "Together these used 4.9 vCPU-hours."]}}